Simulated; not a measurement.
{"formula": "Mg8In3Sn2", "space_group": "Cmmm", "property": "Mössbauer parameters", "of": {"nucleus": "119Sn"}, "method": {"name": "r²SCAN", "program": "dft", "known_error": "In our tests its isomer shifts missed 27 measured ones by 0.12 mm/s on average, and its splittings were typically a quarter off, and too large for tin(II)."}, "notes": ["The parameters are for atoms at rest. Velocities are for the γ ray of 23.87 keV. The splitting has the sign of eQVzz, for the excited level's tabulated quadrupole moment Q of −132 mb (Stone, IAEA, INDC(NDS)-0833, 2021).", "The isomer shift is against CaSnO₃ or SnO₂, from the density at the nucleus by a straight line that is fitted to the measured shifts of 27 sites. How well it ranks similar crystals hasn't been tested.", "Spin–orbit coupling is left out, which can move the gradients at and beside In and Sn. In our tests it moved some heavy elements' by next to nothing, and Bi's in Bi₂Se₃ by over half."], "values": {"sites": {"Sn": {"isomer_shift_mm_per_s": 1.87, "quadrupole_splitting_mm_per_s": -0.55, "Vzz_1e21_V_per_m2": 6.59, "asymmetry": 0.24, "Vzz_axis": "along b"}}}, "structure": {"cell": {"a": 9.685, "b": 14.138, "c": 4.77}, "sites": [["Mg", "4i", 0, 0.1199, 0], ["Mg", "4i", 0, 0.3642, 0], ["Mg", "8q", 0.2459, 0.1289, 0.5], ["In", "2c", 0.5, 0, 0.5], ["In", "4g", 0.2511, 0, 0], ["Sn", "4j", 0, 0.2456, 0.5]], "relaxed_in": "r²SCAN", "starting_structure": "a calculated one from the Alexandria database"}, "ground_state": {"method": "r²SCAN", "program": "dft", "energy_above_hull_meV_per_atom": 64, "magnetic_order": "none"}, "notes_on_the_results": {"notes": ["By Löwdin's projections, Sn's valence shell holds 1.70 s and 4.39 p electrons, of which the p orbital along the axis of Vzz holds 1.34 electrons, and the two across it 1.52 each on average. These counts move charge from anions to cations, so they compare only between sites with like neighbours, and to about 0.03 electron. In our tests an imbalance of under 0.2 electron followed the gradient poorly. In a few test crystals an s electron was worth about +3.6 mm/s of shift, and a p electron −0.4."]}, "run_times": {"this_property": ["r²SCAN single point with electric field gradients, 2 runs (13 atoms): 10 s (288 k-points) and 17 s (600 k-points) on 16 vCPUs (AMD EPYC).", "r²SCAN single point (13 atoms, 288 k-points): 12 s on 16 vCPUs (AMD EPYC).", "Together these used 10 vCPU-minutes."]}}